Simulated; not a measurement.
{"formula": "CrPSeS3", "space_group": "C2/m", "property": "refractive index and optical absorption", "method": {"name": "r²SCAN+rVV10 by independent particles, moved to HSE06's gap, without excitons, local fields, phonons or spin–orbit coupling", "program": "dft", "known_error": "We have no test on magnets, and in our tests on 54 other crystals with direct gaps over 1.2 eV, it missed the refractive index measured below the gap by 3% on average."}, "notes": ["In a magnet one shift for all transitions is crude, and those within an ion's own shell, which colour many such crystals, are missing. Local fields would lower the index and the absorption most for light polarised perpendicular to its layers. In our tests on four layered semiconductors, that index less the one within the layers was 0.2 to 0.6 too high, so a large birefringence may be half the real one, and a small one many times too small or of the wrong sign.", "HSE06 can open a false gap in a magnetic chalcogenide, pnictide or intermetallic compound of V, Cr, Fe, Co or Ni that is really a metal, or make a real gap far too wide: in one of our tests three times the measured one.", "The onsets share the error of HSE06's gap. In our tests on 44 magnetic insulators of 3d metals, HSE06 missed the measured gap, mostly an edge of absorption, by 0.7 eV on average, and was usually too wide.", "The remaining notes are on the crystal's structure and ground state.", "Without a U, the gap in r²SCAN+rVV10 of a compound with moments on an open d shell can be several times too narrow.", "r²SCAN+rVV10 can choose the wrong magnetic order, or give one to a crystal that really has none."], "structure": {"cell": {"a": 11.202, "b": 7.388, "c": 6.185, "beta": 90.9}, "sites": [["Cr", "4g", 0, 0.24, 0], ["P", "4i", 0.1979, 0, 0.837], ["Se", "4i", 0.3978, 0, 0.7947], ["S", "4i", 0.1262, 0, 0.1467], ["S", "8j", 0.1347, 0.2312, 0.7042]], "relaxed_in": "r²SCAN+rVV10", "starting_structure": "a calculated one from the Open Quantum Materials Database"}, "values": {"refractive_index_at_long_wavelengths": 2.62, "electronic_permittivity": 6.88, "refractive_index_at_589_nm": 2.87, "refractive_index_at_589_nm_by_polarisation": {"nearly perpendicular to the ab plane": 2.52, "along b": 2.96, "at 3° from a": 3.09}, "birefringence_at_long_wavelengths": 0.419, "birefringence_at_589_nm": 0.574, "abbe_number": null, "onset_of_direct_absorption_at_1_per_μm_eV": 2.47, "onset_above_band_gap_eV": 0.15, "onset_of_direct_absorption_at_10_per_μm_eV": 2.93, "direct_absorption_at_589_nm_per_μm": 0, "efficiency_of_an_ideal_solar_cell_0.5_μm_thick_by_direct_absorption_percent": 12.0}, "ground_state": {"method": "r²SCAN+rVV10", "program": "dft", "energy_above_hull_meV_per_atom": 0, "magnetic_order": "antiferromagnetic"}, "notes_on_the_results": {"notes": ["Every transition is moved up by 0.82 eV, which makes the least direct gap 2.36 eV, as in HSE06. The band gap in HSE06 is 2.32 eV, and without phonons nothing is absorbed between the two.", "The transition across r²SCAN+rVV10's least direct gap is weak: its Kane energy 2|p|²/m is 0.11 eV, as a mean over polarisations. The first transition at that point whose mean Kane energy is 1 eV or more lies 1.26 eV higher.", "Some polarisation reaches 1 per μm at 2.36 eV, and at 2.89 eV all of them do, a spread of 0.53 eV. The first polarisation lies along b and the last at 23° from c, 90° apart.", "Up to 9 eV, the mean ε₂, smoothed, has a peak of 8.1 at 4.7 eV.", "The mean index rises by 0.2699 from 656 to 486 nm, for an Abbe number of 6.9, which doesn't count, since the crystal absorbs at or near those wavelengths.", "Sunlight (AM1.5G) offers 8.6 mA/cm² above the band gap of 2.32 eV, of which a film 500 nm thick on a mirror, with no reflection at its front, absorbs 6.5. With only the radiative loss of a perfect absorber with that gap, a film's efficiency would be 12.0%."]}, "run_times": {"this_property": ["HSE06 single point with band energies (24 atoms, 18 k-points, bands at 9 k-points, spin-polarised): 56 s on 16 vCPUs (AMD EPYC).", "r²SCAN+rVV10 single point with independent-particle optics, 2 runs (24 atoms, 72 k-points, spin-polarised): 41 s (1 k-point for the optics, 60 empty bands) and 40 min (117 empty bands) on 16 vCPUs (AMD EPYC).", "Together these used 11 vCPU-hours."]}}